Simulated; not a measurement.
{"formula": "KSbSe2", "space_group": "P-1", "property": "band gap", "method": {"name": "HSE06, without phonons or spin–orbit coupling, but for the values that name the coupling", "program": "dft", "known_error": "In our tests on 150 semiconductors to which it gave 1 to 4 eV, HSE06 missed the measured gap by 0.3 eV on average, and was up to about 1 eV too narrow in ionic ones."}, "notes": ["HSE06's band edges were sought on its k-mesh, at points where the ground state's bands lie at or near their edges, and where its own levels pointed to a narrower gap. So a place that symmetry doesn't fix is usually taken from those bands, and is only rough.", "The change that spin–orbit coupling makes to the gap is from HSE06 made self-consistent with it.", "Coordinates of k are in the reciprocal axes of the conventional cell."], "structure": {"cell": {"a": 6.435, "b": 6.435, "c": 12.427, "alpha": 99.34, "beta": 99.13, "gamma": 103.32}, "sites": [["K", "2i", 0.063, 0.3236, 0.1538], ["K", "2i", 0.4125, 0.7244, 0.5868], ["Sb", "2i", 0.0772, 0.1989, 0.65], ["Sb", "2i", 0.4897, 0.7742, 0.087], ["Se", "2i", 0.0681, 0.216, 0.4066], ["Se", "2i", 0.1009, 0.2142, 0.8796], ["Se", "2i", 0.4757, 0.8155, 0.8628], ["Se", "2i", 0.493, 0.2524, 0.6753]], "relaxed_in": "r²SCAN+rVV10", "starting_structure": "a measured one from the Crystallography Open Database"}, "values": {"band_gap_eV": 2.09, "gap_type": "indirect", "valence_top_at": "zone-boundary point k = (0, 0.5, 0)", "conduction_bottom_at": "near k = (−0.49, 0.15, 0.32)", "least_direct_gap_eV": 2.13, "least_direct_gap_at": "near k = (−0.48, 0.46, 0.1)", "band_gap_with_spin_orbit_eV": 2.04, "least_direct_gap_with_spin_orbit_eV": 2.08}, "ground_state": {"method": "r²SCAN+rVV10", "program": "dft", "energy_above_hull_meV_per_atom": 0, "band_gap_eV": 1.64, "band_gap_with_spin_orbit_eV": 1.6, "magnetic_order": "none"}, "run_times": {"this_property": ["HSE06 single point with band energies (16 atoms, 24 k-points, bands at 9 k-points): 54 s on 32 vCPUs (Intel Xeon).", "HSE06 single point with band energies (16 atoms, 12 k-points, bands at 3 k-points): 25 s on 16 vCPUs (AMD EPYC).", "HSE06+SOC single point with band energies (16 atoms, 12 k-points, bands at 3 k-points): 80 s on 32 vCPUs (AMD EPYC).", "Together these used 78 vCPU-minutes."]}}